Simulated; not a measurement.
{"property": "capture of carriers at a defect's level", "host": "monoclinic HfO₂", "formula": "HfO2", "space_group": "P2_1/c", "defect": "Sr on a site of Hf next to an interstitial H", "symbol": "Sr_Hf–H_i", "level": "(+1/0)", "series": ["Capture at the levels of Sr_Hf–H_i in monoclinic HfO₂", "Capture at the (+1/0) level of Sr_Hf in monoclinic HfO₂, alone and with a neighbouring defect", "Capture at the (+1/0) level of H_i in monoclinic HfO₂, alone and with a neighbouring defect"], "method": "Every value is calculated by DFT, and not measured, in our plane-wave PAW DFT code. Each is under its method's name: the screened hybrid HSE06; DD-r²SCAN, which is r²SCAN with a share of 1/ε∞ = 0.22 of unscreened exact exchange; the middle-range hybrid HISS; or plain r²SCAN, whose gap is too narrow. The cell has 144 sites, on r²SCAN's lattice, with one mean-value k-point and smooth cutoffs centred on 510 eV (HSE06 and HISS) and 540 eV (DD-r²SCAN and r²SCAN). Each charge's start came from a search of many sites, shapes and spins in r²SCAN and HSE06, on an earlier build, or from further HSE06 relaxations that bettered it. HSE06 relaxed those starts. To find two states that a downhill path joins, one charge's structure is then given the other charge and relaxed. Each method relaxed both states at those spins, and followed each along the line through the minima, with closed shells kept unpolarised. Lower electronic states were searched for at both minima's structures, and not at the other points. The points take a looser SCF tolerance than the default, which moved a test's energy by under 0.2 meV. Where the carrier leaves its orbital on the defect, the difference of the two curves is extended as a straight line. Levels have Kumagai and Oba's correction (Phys. Rev. B 89, 195205), and count from that method's own band edges. The ions beyond the cell are added, as a second vibration that a point charge displaces, to the relaxation energies, Huang–Rhys factors, light, barriers and cross-sections. Cross-sections follow Alkauskas, Yan and Van de Walle (Phys. Rev. B 90, 075202), on each method's anharmonic curves. All take HSE06's electron–phonon coupling with the bands within 26 meV of the edge, uncorrected for the cell's charge, and a point charge's Sommerfeld factor at HSE06's harmonic mean mass. That analysis is by our own code. There is no spin–orbit coupling, dispersion term, vibrational entropy or narrowing of the gap by vibrations.", "lab_check": {"result": "This kind missed most of the marks that were set before it was compared with measurements. Only its levels passed. The figures are HSE06's, mostly for Si, Ge and GaN, and no gate oxide or silicon nitride was checked.", "levels": "Passed in HSE06 and DD-r²SCAN, and missed in the other two. 55 of 57 were found, and missed by 0.13 eV on average (10% of the gap), and by up to 0.67. DD-r²SCAN's missed by 0.13, HISS's by 0.18 and r²SCAN's by 0.28. Differences within a host missed by 0.14 eV, which is 90% of their mean size, though those over 0.2 eV had the right sign in 93% of pairs. The only three in oxides (Ga₂O₃ and ZnO) were all about 0.4 eV too shallow (34 to 71% of their depth). HSE06's gaps of GaN and AlN are 8% too narrow, and the other hybrids' 5 to 16% too wide. Oxides' gaps may be further off.", "relaxation_energies": "Missed. 20 were too large by 0.17 eV on average (53% of the measured mean), as an offset and not a factor, and the other hybrids' were larger still. In GaN about 0.07 eV of that comes from how the measured ones are defined. Changes within a host were good to 28%, and those over 0.1 eV had the right sign in 96% of pairs. Ten phonon energies were 37% too low, largely as they leave out the ions beyond the cell.", "light": "Missed. All 16 energies were too low, by 0.45 eV on average (17%; DD-r²SCAN's missed by 12% and HISS's by 11%) and by up to 1.3 in ZnO, though changes over 0.2 eV within a host all had the right sign. Ten widths in GaN were within 11% on average, but their order was unreliable.", "cross_sections": "Missed badly. 30 of 44 got a value. The 16 that release under three times their relaxation energy were off by a median factor of 10, and by up to 10⁵. The other 14 were off by a median factor of about 6,000, and by up to 10¹⁰ or more, nearly all too low, as were all 7 at attractive centres.", "barriers": "Missed. The cross-sections' own had a value for only 11, which missed by 0.02 eV on average, or as much as their size. Of the 16 classical barriers on the curves, 8 were under 0.1 eV, and the rest were 0.12 to 2.3 eV. So a high barrier or a small cross-section here doesn't show that the real capture is slow."}, "known_error": "A random sample, of 69 levels of 25 defects, was repeated in HSE06 in a cell about twice as large, at one k-point. In gaps over 2 eV the levels moved by 0.3% of the gap on average, the relaxation energies by 1.5% of their mean and the barriers by 5% of theirs. In narrower gaps those were 1.3%, 7% and 27%, the last mostly in a few cases. Cross-sections typically moved under twofold, but at worst by over 10⁵ (in Ge). By the later, fuller set of those repeats, about one in nine distances between the minima, and one in seven Huang–Rhys factors, moved by 10% or more. Searching 26 crossings in all coordinates changed their barriers by about 20% of their mean, and lowered 5 by over 0.1 eV. In a small cell, VASP's HSE06 repeated 172 sums of the two relaxation energies to 0.3% of their mean in the wider gaps, and to 0.5% in the narrower. In one more it ended in another electronic state, and was 55% higher. A barrier that rests on an extended curve is rough. Searching 61 defects again, with three times the random moves, found a lower state at 7 of their 183 stable charges (4%).", "definitions": "Q is the mass-weighted distance along the straight line from the higher charge's minimum (x = 0) to the lower's (x = 1). A charge's relaxation energy is its energy at the other's structure above its own minimum. Its phonon energy is from the cell's curvature along Q about that minimum, and its Huang–Rhys factor counts the phonons in its relaxation. A barrier on the curves is the least classical energy at which the two states meet, with the carrier at its band's edge. Tunnelling or a crossing off the line can make a real activation energy far lower, and a repulsive centre's field adds to it. Marcus's is (released − λ)²/4λ, for the mean relaxation energy λ, where the two are within twofold. A capture is inverted if it releases more than the final charge's relaxation energy. Light's energies are vertical ones, between the level and that band's edge. They're given where they lie in the gap and both charges keep the carrier on the defect, and don't show that it glows. A width is at half height, for a Gaussian. It takes one vibration along the line for all those in the cell, and so is narrower than they would give wherever soft and stiff ones both take part. A cross-section is for direct capture by many phonons alone, into one final structure, and is the coefficient over √(3kT/m), with the density-of-states mass. It leaves out capture through excited or hydrogen-like states, other vibrations, Auger capture and light, so a real one can be far larger. The carrier is taken to be in its band, though many oxides trap holes by themselves. A host's atom between the sites, with an empty site beside it, has sometimes just swung aside by about 1 Å, with its bonds whole. A small v is a vacancy.", "notes_with_values_in_HSE06_unless_they_name_another_method": ["In this host HSE06 traps a hole with no defect, about 0.11 eV from its band's edge. So a defect binds one only by as much as its level is deeper than that.", "Some of these results are doubtful; see the notes after them."], "band_gap_eV": {"HSE06": 5.72, "DD-r²SCAN": 6.58, "HISS": 6.58, "r²SCAN": 4.59}, "level_above_valence_band_eV": {"HSE06": 0.99, "DD-r²SCAN": 1.28, "HISS": 1.56, "r²SCAN": 0.01}, "distance_between_the_minima_u½Å": {"HSE06": 5.24, "DD-r²SCAN": 5.29, "HISS": 5.42, "r²SCAN": 5.43}, "longest_move_of_an_atom_Å": {"HSE06": 0.55, "DD-r²SCAN": 0.55, "HISS": 0.59, "r²SCAN": 0.54}, "part_of_each_relaxation_energy_from_ions_beyond_the_cell_eV": 0.28, "states": [{"charge": 1, "net_spin_μB": 0, "structure_in_HSE06": "One O lies between the sites, with 1 O at 1.46 Å, 3 Hf at 2.08 to 2.86 Å and 1 Sr at 2.71 Å. One Sr lies 0.37 Å from a 7-fold site of Hf, with 7 O at 2.28 to 2.71 Å and 1 H at 2.73 Å. One H lies between the sites, with 1 O at 0.96 Å. A 3-fold site of O is empty, 1.02 Å from the O, 1.72 Å from the Sr and 3.65 Å from the H.", "relaxation_energy_eV": {"HSE06": 2.07, "DD-r²SCAN": 2.24, "HISS": 2.82, "r²SCAN": 0.88}, "phonon_energy_meV": {"HSE06": 41, "DD-r²SCAN": 41, "HISS": 43, "r²SCAN": 37}, "Huang_Rhys_factor": {"HSE06": 47.0, "DD-r²SCAN": 51.0, "HISS": 62.0, "r²SCAN": 20.0}}, {"charge": 0, "net_spin_μB": 1, "structure_in_HSE06": "One Sr lies on a 7-fold site of Hf, with 7 O at 2.30 to 2.49 Å and 1 H at 2.75 Å. One H lies between the sites, with 1 O at 0.97 Å. Those two atoms are 2.75 Å apart.", "relaxation_energy_eV": {"HSE06": 4.29, "DD-r²SCAN": 4.4, "HISS": 4.71, "r²SCAN": 3.93}, "phonon_energy_meV": {"HSE06": 29, "DD-r²SCAN": 29, "HISS": 29, "r²SCAN": 25}, "Huang_Rhys_factor": {"HSE06": 140.0, "DD-r²SCAN": 150.0, "HISS": 160.0, "r²SCAN": 150.0}}], "electron_capture": {"reaction": "Sr_Hf–H_i(+1) + e⁻ → Sr_Hf–H_i(0)", "centre": "attractive", "energy_released_eV": {"HSE06": 4.73, "DD-r²SCAN": 5.3, "HISS": 5.02, "r²SCAN": 4.58}, "barrier_rests_on_an_extended_curve_in": "HSE06, DD-r²SCAN, HISS and r²SCAN", "barrier_on_the_curves_eV": {"HSE06": 0.02, "DD-r²SCAN": 0.06, "HISS": 0.01, "r²SCAN": 0.03}, "Marcus's_barrier_eV": {"DD-r²SCAN": 0.3, "HISS": 0.1}, "emitted_light_eV": {"HSE06": 0.44, "DD-r²SCAN": 0.9, "HISS": 0.3, "r²SCAN": 0.64}, "no_cross_section": "No usable electron–phonon coupling was obtained."}, "hole_capture": {"reaction": "Sr_Hf–H_i(0) + h⁺ → Sr_Hf–H_i(+1)", "centre": "neutral", "energy_released_eV": {"HSE06": 0.99, "DD-r²SCAN": 1.28, "HISS": 1.56, "r²SCAN": 0.01}, "Marcus's_barrier_eV": {"DD-r²SCAN": 0.31, "HISS": 0.32}, "absorbed_light_that_frees_the_carrier_eV": {"HSE06": 5.28, "DD-r²SCAN": 5.68, "HISS": 6.27, "r²SCAN": 3.94}, "doubts_on_the_cross_section": "The coupling along the line is very weak, as it is where symmetry forbids it, so other vibrations, or a band just past the edge, may carry the capture.", "direct_multiphonon_cross_section_at_300_K_cm²": {"HSE06": 9.1e-24, "DD-r²SCAN": 4.9e-22, "HISS": 1.9e-22, "r²SCAN": "under 1e-24"}, "its_range_among_the_hybrids_in_decades": 1.7, "in_HSE06": {"coupling_eV_per_u½Å": 0.0005, "coupling_taken_at": "Sr_Hf–H_i(+1)", "Sommerfeld_factor_at_300_K": 1.0, "coefficient_at_300_K_cm³_per_s": 6e-17, "cross_section_cm²": {"150 K": "under 1e-24", "450 K": 4.5e-22}, "its_activation_energy_near_300_K_eV": 0.29}}, "agreement_between_methods": {"the_level_lies": {"in the gap's lower half": "HSE06, DD-r²SCAN, HISS and r²SCAN"}, "the_lower_barrier_on_the_curves_is": {"the electron's": "HSE06, DD-r²SCAN, HISS and r²SCAN"}, "the_electron's_capture_is": {"inverted": "HSE06, DD-r²SCAN, HISS and r²SCAN"}, "the_hole's_capture_is": {"not inverted": "HSE06, DD-r²SCAN, HISS and r²SCAN"}, "range_of_λ_among_the_hybrids_as_percent_of_its_mean": 17}, "atoms_in_HSE06": {"orbital_that_takes_the_carrier": "By Löwdin's projections at x = 0.4 and one k-point, which can make like atoms differ, it has 43% on O3 (mostly p) and 43% on O1 (mostly p), and 1% on the half of the atoms that is furthest from the defect.", "bonds_and_near_distances_that_change_most_Å_from_+1_to_0": ["O1–O3 1.459 → 2.085", "O1–Sr1 2.711 → 2.356", "O10–Sr1 3.209 → 3.530", "Hf1–O3 2.684 → 2.422", "O1–Hf4 2.862 → 3.061", "O3–Hf5 2.335 → 2.181"], "columns": "atom | place at x = 0, in Å from the defect's middle | move to x = 1, in Å | moments at x = 0 and 1, in μB | Bader charges likewise", "nearest_atoms": ["O1 | 1.34 1.22 0.40 | -0.43 -0.24 -0.25 | 0.00 0.53 | -0.76 -1.03", "Sr1 | -1.10 0.22 -0.24 | -0.15 -0.10 0.03 | 0.00 0.03 | 1.63 1.61", "H1 | -0.62 -2.46 -0.25 | 0.01 -0.08 -0.02 | 0.00 0.00 | 0.59 0.59", "O2 | -0.16 -1.82 -0.81 | -0.02 -0.03 0.01 | 0.00 0.00 | -1.32 -1.32", "O3 | 2.63 1.32 1.07 | 0.11 0.14 -0.03 | 0.00 0.38 | -0.75 -1.17", "O4 | 0.40 -4.15 0.11 | 0.01 -0.01 -0.01 | 0.00 0.00 | -1.37 -1.37", "Hf1 | 1.59 2.83 -0.88 | 0.03 -0.15 0.16 | 0.00 0.00 | 2.74 2.76", "Hf2 | 1.09 0.25 2.27 | 0.04 0.07 -0.14 | 0.00 0.00 | 2.73 2.74", "O5 | -2.14 1.58 -1.75 | 0.01 0.00 0.00 | 0.00 0.00 | -1.39 -1.40", "O6 | -1.97 -3.77 -1.59 | 0.00 -0.01 0.00 | 0.00 0.00 | -1.41 -1.42", "Hf3 | 1.72 -2.74 -0.61 | 0.00 0.01 -0.01 | 0.00 0.00 | 2.75 2.75", "O7 | -2.53 1.64 1.05 | -0.04 0.01 0.02 | 0.00 0.00 | -1.40 -1.40", "O8 | -0.53 -0.74 1.88 | 0.00 0.01 0.03 | 0.00 0.00 | -1.35 -1.35", "O9 | -2.37 -3.68 1.01 | 0.01 0.00 0.00 | 0.00 0.00 | -1.41 -1.42", "O10 | 0.69 1.77 -2.41 | 0.10 0.10 -0.09 | 0.00 0.01 | -1.38 -1.37", "Hf4 | 3.79 -0.11 -0.22 | -0.03 0.05 0.03 | 0.00 0.00 | 2.76 2.77", "Hf5 | 3.36 3.03 2.48 | 0.00 -0.03 -0.03 | 0.00 0.02 | 2.76 2.77"]}, "curves_in_HSE06": {"columns": "x | Q in u½Å | the cell's energy in eV above its own minimum, of Sr_Hf–H_i(+1) | of Sr_Hf–H_i(0). Brackets mark a point that the curve leaves out, as one charge's electrons are changing their state there or before it, and a dash one that wasn't obtained.", "points": ["-0.54 | -2.84 | 2.647 | –", "-0.42 | -2.22 | 1.442 | –", "-0.30 | -1.56 | 0.634 | –", "-0.18 | -0.96 | 0.216 | (4.900)", "0.00 | 0.00 | 0.000 | 4.002", "0.20 | 1.05 | 0.184 | 2.428", "0.40 | 2.10 | 0.613 | 1.248", "0.60 | 3.15 | 1.124 | 0.506", "0.80 | 4.20 | 1.550 | 0.116", "1.00 | 5.24 | (1.790) | 0.000", "1.22 | 6.37 | (1.923) | 0.115", "1.50 | 7.86 | (2.117) | 0.557", "1.82 | 9.57 | – | 1.401", "2.13 | 11.16 | – | 2.707"]}, "host_crystal": {"primitive_cell_Å": ["5.1136 0.0000 -0.0068", "0.0000 5.1816 0.0000", "-0.8647 0.0000 5.2237"], "supercell_matrix": [[-1, 2, -1], [1, 2, 1], [2, -1, -1]], "nearest_image_Å": 12.4, "means_over_directions_in_r²SCAN": {"optical_permittivity": 4.55, "static_permittivity": 17.6, "mean_longitudinal_optical_phonon_meV": 83}, "masses_of_one_band_and_valley_in_HSE06": {"electron": {"density_of_states": 1.6, "harmonic_mean": 1.3}, "hole": {"density_of_states": 3.1, "harmonic_mean": 2.7}}}, "notes_on_the_results": {"notes_with_values_in_HSE06_unless_they_name_another_method": ["At the other charge's structure Sr_Hf–H_i(+1) has a lower electronic state than the one whose values are given: by 0.76 eV in HSE06 (net spin 2 μB), 0.89 eV in DD-r²SCAN (net spin 2 μB), 0.94 eV in HISS (net spin 2 μB) and 0.46 eV in r²SCAN (net spin 2 μB).", "Sr_Hf–H_i(0) is never the lowest charge (a negative U), by at least 0.03 eV: +1 and -1 are equal at 0.97 eV from the valence band's edge.", "When the search's Sr_Hf–H_i(+1), which is 0.07 eV above the lowest, was given an electron, it relaxed to a state 0.58 eV above the lowest Sr_Hf–H_i(0).", "In HSE06 the relaxation energy of Sr_Hf–H_i(+1) is from a calculated point that the curves leave out, where the carrier has partly spread. The extended curve passes above it, at 2.29 eV, since the spreading lowers that point and the extension can overshoot.", "In DD-r²SCAN the relaxation energy of Sr_Hf–H_i(+1) is from a calculated point that the curves leave out, where the carrier has partly spread. The extended curve passes above it, at 2.47 eV, since the spreading lowers that point and the extension can overshoot.", "In r²SCAN the relaxation energy of Sr_Hf–H_i(+1) is from a calculated point that the curves leave out, where the carrier has partly spread. The extended curve passes above it, at 1.64 eV, since the spreading lowers that point and the extension can overshoot."]}, "run_times": ["HSE06 relaxation and search for lower electronic states in our DFT code, 4 runs (145 atoms): 31 to 62 s each on one H200.", "HSE06 in our DFT code: both charges' relaxations, the points of both curves, and the searches for lower electronic states (145 atoms): 239 s on one H200.", "HSE06 relaxation of the perfect supercell, and band edges in the primitive cell, in our DFT code (144 atoms): 19 s on one H200.", "HSE06 electron–phonon couplings with the band edges in our DFT code (145 atoms): 67 s on one H200.", "DD-r²SCAN in our DFT code: both charges' relaxations, the points of both curves, and the searches for lower electronic states (145 atoms): 342 s on one H200.", "DD-r²SCAN relaxation of the perfect supercell, and band edges in the primitive cell, in our DFT code (144 atoms): 17 s on one H200.", "HISS in our DFT code: both charges' relaxations, the points of both curves, and the searches for lower electronic states (145 atoms): 332 s on one H200.", "HISS relaxation of the perfect supercell, and band edges in the primitive cell, in our DFT code (144 atoms): 49 s on one H200.", "r²SCAN in our DFT code: both charges' relaxations, the points of both curves, and the searches for lower electronic states (145 atoms): 1,020 s on 32 vCPUs (Intel Xeon).", "r²SCAN relaxation of the perfect supercell, and band edges in the primitive cell, in our DFT code (144 atoms): 20 s on 32 vCPUs (AMD EPYC)."]}